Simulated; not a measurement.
{"formula": "YCrSnO6", "space_group": "Cc", "property": "magnetic ground state among collinear orders", "method": {"name": "r²SCAN+U (U = 1 eV on Cr)", "program": "dft", "known_error": "On oxides and halides with a U in our tests, it told rightly whether a magnet has a net moment or is an antiferromagnet in 158 of 184, missed measured ordered moments by 0.3 μB on average, and gave an order to 10 of 11 that really have none. Its competing phases and elements may have used any of our builds. Put on one zero, their energies agreed within 0.13 meV per atom in nine of ten, but about one magnetic run in fifty ended in another state."}, "notes": ["The moments are spins alone, and a site's is that within a sphere whose radius is about 0.4 of its atom's shortest bond.", "A label such as O2 counts that element's sites, in the structure's order.", "The values with spin–orbit coupling rest on a further run, with no atom moved and the spins started along c. All the others leave it out.", "With a U, an order of the d orbitals can distort a crystal far more than it really does."], "caution": "Some of these results are doubtful; see the notes after them.", "structure": {"cell": {"a": 5.182, "b": 8.875, "c": 9.619, "beta": 90.51}, "sites": [["Y", "4a", 0, 0.0051, 0], ["Cr", "4a", 0.0004, 0.3311, 0.2506], ["Sn", "4a", 0.4901, 0.1681, 0.2478], ["O", "4a", 0.1184, 0.4821, 0.3598], ["O", "4a", 0.1503, 0.1857, 0.3591], ["O", "4a", 0.1812, 0.1759, 0.8609], ["O", "4a", 0.2841, 0.3285, 0.1383], ["O", "4a", 0.3277, 0.3064, 0.6386], ["O", "4a", 0.3453, 0.0068, 0.6381]], "relaxed_in": "r²SCAN+U (U = 1 eV on Cr)", "starting_structure": "a calculated one from the Open Quantum Materials Database"}, "values": {"magnetic_order": "ferromagnetic", "kind_of_order_is_decided_in_this_method": true, "net_moment_μB_per_formula_unit": 1.0, "magnetisation_T": 0.11, "site_moments_μB": {"Cr": 1.06, "O2": -0.06, "O5": -0.07, "O4": -0.06, "O1": -0.09}, "with_spin_orbit": {"sizes_of_spin_moments_μB": {"Cr": 1.06}, "net_spin_moment_μB_per_formula_unit": 1.0}, "without_it_on_the_same_k_points": {"sizes_of_spin_moments_μB": {"Cr": 1.06}, "net_spin_moment_μB_per_formula_unit": 1.0}, "list_of_orders": [{"order": "parallel spins", "energy_meV_per_magnetic_atom": 0}, {"order": "spins opposed in none of the Cr–Cr pairs at 5.14 Å and half at 5.63 Å", "energy_meV_per_magnetic_atom": 3.0}, {"order": "spins opposed in none of the Cr–Cr pairs at 5.14 Å and all at 5.63 Å", "energy_meV_per_magnetic_atom": 5.7}, {"order": "spins opposed in all of the Cr–Cr pairs at 5.14 Å and none at 5.63 Å", "energy_meV_per_magnetic_atom": 12.5}]}, "ground_state": {"method": "r²SCAN+U", "program": "dft", "energy_above_hull_meV_per_atom": 173}, "notes_on_the_results": {"notes": ["By their coarse meshes of k-points, the list's energies can be several meV off.", "The crystal's relaxation began in space group P-31c with 18 atoms in the primitive cell, and didn't keep that symmetry.", "This is the lowest state found from 18 collinear starts. The list's distances and energies, per Cr, are from rougher runs with fewer k-points, on the structure relaxed from parallel spins. With the two compared states relaxed and with the full k-points, the best other state lies 2.9 meV per Cr higher. The list leaves out further states, from +12.6 up.", "The electrons with a U may settle in several states, and this is the lowest that a search found in this cell. The orbitals with a U have less symmetry than the starting structure, and the atoms were free to follow. A run that starts from free atoms' orbitals, with high parallel spins, ends instead in a metal. That lies 5 meV per atom above the lowest state that a search of the orbitals finds, with both on a starting guess that a learned potential had relaxed and DFT hadn't.", "In our tests on oxides of tetravalent or pentavalent Cr, so narrow a gap in r²SCAN with a U was typically a quarter of HSE06's. So it may be several times too narrow, though the only one that we could set against measurement was too wide."]}}